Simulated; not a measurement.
{"formula": "V2Se3S", "space_group": "P-6m2", "property": "relaxed structure and formation energy", "method": {"name": "r²SCAN+rVV10", "program": "dft", "known_error": "On layered crystals in our tests, it missed measured formation enthalpies by 0.08 eV per atom and volumes by 1.9% on average. Its competing phases and elements may have used any of our builds. Put on one zero, their energies agreed within 0.13 meV per atom in nine of ten, but about one magnetic run in fifty ended in another state."}, "notes": ["A learned potential took the relaxation's first steps, and DFT finished it. No distortion of lower symmetry was looked for, except any that an order of spins or orbitals brings, so the crystal may be unstable against one.", "The hull is built from a list of measured and predicted phases of these elements, in the same method. Most of those were relaxed by a learned potential and then loosely by DFT, which in a few left the potential's cell as it was.", "In our tests the cohesive energies of 22 transition metals missed by 0.4 eV per atom on average, and a compound carries its elements' errors in proportion.", "A label such as V1 counts that element's sites, in the structure's order.", "The formation energy is relative to bcc V, trigonal Se and orthorhombic S₈.", "Our list of phases has no other structure of this formula, so none was compared.", "r²SCAN+rVV10 can give a metal moments that are too large, or that the real one lacks, and can choose the wrong order."], "caution": "Some of these results are doubtful; see the notes after them.", "values": {"formation_energy_eV_per_atom": -0.89, "energy_above_hull_meV_per_atom": 32, "cohesive_energy_eV_per_atom": 4.4, "band_gap_eV": 0.0, "states_at_fermi_level_per_eV_per_atom": 0.07, "unenhanced_sommerfeld_coefficient_mJ_per_K2_per_mol_of_atoms": 0.17, "density_g_per_cm3": 5.17, "volume_Å3_per_atom": 19.84, "magnetic_order": "ferrimagnetic", "kind_of_order_is_decided_in_this_method": false, "net_moment_μB_per_formula_unit": 0.02, "dimensions_of_bonding": 2, "is_polar": false, "nearest_neighbours_Å": {"V–S": 2.39, "V–Se": 2.48}, "neighbours": {"V1": "6 S at 2.39 Å and 6 V at 3.29 Å [VS₆ trigonal prism]", "V2 and V3": "6 Se at 2.48 Å and 6 V at 3.29 Å [VSe₆ trigonal prism]", "Se1, Se2 and Se3": "3 V at 2.48 Å", "S": "3 V at 2.39 Å"}, "lowest_mixture_of_other_formulas": [{"formula": "V5Se8", "space_group": "C2/m", "share_of_atoms": 0.392, "formation_energy_eV_per_atom": -0.987, "structure_is_from": "the Materials Project"}, {"formula": "V2Se9", "space_group": "C2/c", "share_of_atoms": 0.316, "formation_energy_eV_per_atom": -0.471, "structure_is_from": "the Materials Project"}, {"formula": "V3S4", "space_group": "C2/m", "share_of_atoms": 0.292, "formation_energy_eV_per_atom": -1.323, "structure_is_from": "the Materials Project"}], "energy_above_that_mixture_meV_per_atom": 32}, "structure": {"cell": {"a": 3.295, "c": 25.325}, "sites": [["V", "1a", 0, 0, 0], ["V", "1b", 0, 0, 0.5], ["V", "2h", "1/3", "2/3", 0.2452], ["Se", "2g", 0, 0, 0.1824], ["Se", "2g", 0, 0, 0.3081], ["Se", "2h", "1/3", "2/3", 0.4371], ["S", "2h", "1/3", "2/3", 0.0574]], "relaxed_in": "r²SCAN+rVV10", "before_relaxation": {"source": "a calculated one from the Alexandria database", "space_group": "P-6m2", "cell": {"a": 3.3, "c": 27.011}, "sites": [["V", "1a", 0, 0, 0], ["V", "1b", 0, 0, 0.5], ["V", "2h", "1/3", "2/3", 0.2453], ["Se", "2g", 0, 0, 0.1857], ["Se", "2g", 0, 0, 0.305], ["Se", "2h", "1/3", "2/3", 0.4404], ["S", "2h", "1/3", "2/3", 0.054]]}}, "notes_on_the_results": {"notes": ["The states at the Fermi level are averaged over about 0.1 eV. Its bands overlap so little that this average may be what gives it most of them, so they and the Sommerfeld coefficient are only rough.", "Through its 6 S, V1 shares edges with 6 V. Through their 6 Se, V2 and V3 each share edges with 6 V.", "The strongest bonds, judged by their lengths, form layers, and the shortest contact between those is Se–S at 3.69 Å.", "The magnetic order is undecided, since the lowest states are too close to rank with confidence. Its opposed V moments are equal, as in an antiferromagnet, and it counts as ferrimagnetic only because no symmetry relates their sites.", "The V ions lie on a symmetry axis and, by a rough count from the net moment, may have their d level partly filled, and no run started from a Jahn–Teller distortion that alternates from ion to ion. So r²SCAN+rVV10 could have missed a gap that needs such a distortion, or an order of the orbitals or charges.", "It has no gap, as the valence and conduction bands overlap, by at least 0.18 eV.", "Its bands, in r²SCAN+rVV10, touch or overlap only slightly, and that functional can close a real gap."]}, "run_times": {"relaxation_and_ground_state": ["The learned potential PET-OMat, first guess at the structure, which DFT may not use (12 atoms): 8 s on 4 vCPUs (Intel Xeon).", "r²SCAN+rVV10 single point, 7 runs (12 atoms): from 16 s (49 k-points, spin-polarised) to 69 s (288 k-points, spin-polarised, light settings) on 4 vCPUs, summing to 4.3 min.", "r²SCAN+rVV10 single point, 4 runs (24 atoms, 144 k-points, spin-polarised, light settings): 26 to 80 s each on 16 vCPUs, summing to 3.8 min.", "r²SCAN+rVV10 single point (48 atoms, 72 k-points, spin-polarised, light settings): 5 s on one H100 GPU.", "r²SCAN+rVV10 relaxation, 3 runs (12 atoms, spin-polarised): from 36 s (450 k-points, 4 steps) to 62 s (288 k-points, 7 steps) on 16 vCPUs (Intel Xeon), summing to 2.5 min.", "r²SCAN+rVV10 relaxation (12 atoms, 242 k-points, spin-polarised, 4 steps): 4 s on one H100 GPU.", "r²SCAN+rVV10 single point with band energies, 3 runs (12 atoms, 450 k-points, spin-polarised): from 17 s (bands at 12 k-points) to 47 s (bands at 304 k-points) on 16 vCPUs, summing to 1.8 min.", "r²SCAN+rVV10 single point with band energies (12 atoms, 450 k-points, bands at 8 k-points, spin-polarised): 46 s on 4 vCPUs (AMD EPYC 9R45).", "r²SCAN+rVV10 single point with band energies, 2 runs (12 atoms, 450 k-points, spin-polarised): 3 s (bands at 11 k-points) and 4 s (bands at 7 k-points) on one H100 GPU.", "Together these used 2.5 vCPU-hours and 16 s of an H100."]}}